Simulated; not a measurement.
{"material": "SnSSe (S–Sn–Se from the bottom) on GaSe, antiparallel", "series": ["One layer on GaSe, antiparallel, on a common lattice: the upper layer changes", "SnSSe (S–Sn–Se from the bottom) on one layer, antiparallel, on a common lattice: the lower layer changes"], "method": "Plane-wave PAW DFT in VASP, with static nuclei and a dipole correction, for a free-standing stack. It's relaxed in r²SCAN+rVV10 at 480 eV and 12×12 k-points, and again in each of rev-vdW-DF2, optB86b-vdW and LDA, on that method's own lattice. The layers are strained to one lattice, at which their tensions cancel, so there is no moiré. HSE06-D3(BJ) gives single points on the r²SCAN+rVV10 structures, at 350 eV and 9×9 k-points. Levels are generalised Kohn–Sham ones, on the mesh and the lines of symmetry, or for HSE06 on its mesh and at the main method's edges and valleys. Spin–orbit coupling is left out unless it's named, and starts with spin were tried in r²SCAN+rVV10. Each layer's type of structure is assumed, and it may never have been made in that form. The whole upper layer is shifted along the cell's long diagonal, and at each shift only its mean place in the plane is held. Each stacking keeps its symmetry, which in the hollows is threefold. Barriers and stresses are read from a Fourier series through those energies and slopes. Real bilayers switch by moving their walls, so the barrier gives no coercive field. The FFT grids are set by hand, so that compared runs share them, and VASP warns wherever one is under its accurate size.", "definitions": "In the eclipsed stacking the facing anions lie over each other, and the hollow ones are a third and two thirds of the cell's long diagonal from it. A stacking's letters are its planes' sites from the bottom, with capitals for the anions and a space between layers. Two layers are parallel if the sites run the same way from the first plane of each to its second. The binding energy is against the layers alone on the same lattice, per area of one interface, and a spacing is between the facing planes of atoms. The potential's step is the electrostatic potential in the vacuum above less that below, and so is positive where the dipole points up. An electron's vacuum level is that much higher below than above. The polarisation is the dipole per area, which is ε₀ times the step. The moved electrons are those that cross the middle of a gap as the layers are put together.", "known_errors": ["Against measurements, r²SCAN+rVV10's mean absolute error, as a share of their mean, is 16% for the steps of BN's and four dichalcogenides' parallel stacks of 2 to 6 layers (chiefly Wang et al., arXiv:2108.07659, and Cao et al., arXiv:2407.20303; 14 values, mostly too low; 18% in changes between like cases, with 13 of 16 the right way; mark met); 2.8% for a BN bilayer's steps up to 1.7 GPa (arXiv:2609.30491; 5 values, mostly too high; 13% in changes between like cases, with 10 of 10 the right way; mark met); 6% for the splittings at K between the layers of WSe₂ (2 values; 36% in changes between like cases, with 1 of 1 the right way; mark met); 7% for bilayers' shear modes (10 values, mostly too low; 29% in changes between like cases, with 4 of 4 the right way; mark met); 6% for their breathing modes (7 values, mostly too low; 48% in changes between like cases, with 5 of 5 the right way; mark met); 51% for a shear wall's width in WS₂ (Weston et al., arXiv:1911.12664, who don't define it; 1 value, too high; mark missed); 0.3% for hexagonal layers' lattice constants, against their bulk crystals' (11 values, mostly too high; 2.2% in changes between like cases, with 53 of 53 the right way; mark met); 1.6% for the distances between layers' middles, against their bulk crystals' (13 values, mostly too high; 3.4% in changes between like cases, with 67 of 67 the right way; mark met). The marks are our own, and were set beforehand.", "Barriers and binding energies weren't checked against measurements. In an early sample of these bilayers, the bridge's energy differs from the RPA's by 6% (40 cases, and 30% at worst) in r²SCAN+rVV10, and by 77% (40 cases, mostly above, and 124% at worst) in HSE06-D3(BJ). Neither the RPA nor HSE06-D3(BJ) has its own spacings, on which that energy depends steeply.", "The LDA has no long-range dispersion. Its binding energies in an early sample of bilayers differ from r²SCAN+rVV10's by 34% (144 cases, mostly below, and 50% at worst).", "In an early sample, Quantum ESPRESSO differs from VASP by 7% (47 cases, mostly below, and at worst −9.9 against +1.9 mV) in the step, and 11% (56 cases, mostly below, and 18% at worst) in the bridge's energy. Each such percentage is the sum of the differences' sizes over the sum of the values'. A later case can differ by more than the sample's worst.", "A Janus layer's own step differs between the codes through Quantum ESPRESSO's potentials, which were made for PBE. In one MoSSe layer its step is 11% under VASP's with PseudoDojo's and 5% over with SG15's, while harder potentials move VASP's by under 2%.", "Band edges and gaps weren't checked against measurements. These methods' gaps, HSE06's included, are usually under a free layer's quasiparticle gap."], "layers_from_the_bottom": [{"layer": "GaSe", "structure": "of GaSe's type", "r²SCAN+rVV10": {"own_lattice_constant_A": 3.751, "strain_percent": -0.19, "size_of_its_own_step_V": 0.0}}, {"layer": "SnSSe (S–Sn–Se from the bottom)", "structure": "octahedral (T)", "r²SCAN+rVV10": {"own_lattice_constant_A": 3.736, "strain_percent": 0.21, "size_of_its_own_step_V": 0.302}}], "symmetry": "The two hollow stackings aren't related by symmetry, so they can differ in energy, and their dipoles needn't be opposite.", "lattice_constant_A": {"r²SCAN+rVV10": 3.744, "rev-vdW-DF2": 3.771, "optB86b-vdW": 3.762, "LDA": 3.702}, "binding_energy_in_the_lower_hollow_meV_per_A2": {"r²SCAN+rVV10": 15.33, "LDA": 10.78}, "stackings": {"first hollow": {"sites": "AbbA BaC", "spacing_A": {"r²SCAN+rVV10": 3.173, "rev-vdW-DF2": 3.072, "optB86b-vdW": 3.076, "LDA": 2.946}, "potential's_step_mV": {"r²SCAN+rVV10": 216.6, "rev-vdW-DF2": 170.2, "optB86b-vdW": 184.1, "LDA": 141.2, "HSE06-D3(BJ)": 260.7}, "upward_force_left_on_the_upper_layer_eV_per_A_per_cell": {"HSE06-D3(BJ)": -0.083}, "electrons_moved_up_1e12_per_cm2": {"r²SCAN+rVV10": [2.76]}, "shear_mode_of_rigid_layers_per_cm": {"r²SCAN+rVV10": 14.8, "rev-vdW-DF2": 14.9, "optB86b-vdW": 15.0, "LDA": 16.1}, "breathing_mode_of_rigid_layers_per_cm": {"r²SCAN+rVV10": 27.2, "rev-vdW-DF2": 28.0, "optB86b-vdW": 28.0, "LDA": 29.1}, "gap_eV": {"r²SCAN+rVV10": 0.65, "LDA": 0.373, "HSE06": 1.076}, "valence_and_conduction_edges_against_the_vacuum_above_eV": {"r²SCAN+rVV10": [-5.77, -5.119], "LDA": [-5.725, -5.352], "HSE06": [-5.988, -4.912]}, "their_places": {"r²SCAN+rVV10": ["0.21 of the way from Γ to K, with 92% and 8% on the layers from the bottom", "M, with 2% and 98% on the layers from the bottom"], "rev-vdW-DF2 with spin–orbit coupling": ["0.21 of the way from Γ to K, with 88% and 12% on the layers from the bottom", "M, with 3% and 97% on the layers from the bottom"], "HSE06": ["0.21 of the way from Γ to K, with 92% and 8% on the layers from the bottom", "M, with 2% and 98% on the layers from the bottom"]}}, "second hollow": {"sites": "AbbA CbA", "energy_over_the_first_hollow_meV_per_cell": {"r²SCAN+rVV10": -2.07, "optB86b-vdW": -9.28, "LDA": -10.17, "HSE06-D3(BJ)": -9.01}, "spacing_A": {"r²SCAN+rVV10": 3.117, "rev-vdW-DF2": 2.978, "optB86b-vdW": 2.99, "LDA": 2.825}, "potential's_step_mV": {"r²SCAN+rVV10": 213.7, "rev-vdW-DF2": 148.7, "optB86b-vdW": 164.9, "LDA": 115.3, "HSE06-D3(BJ)": 262.2}, "upward_force_left_on_the_upper_layer_eV_per_A_per_cell": {"HSE06-D3(BJ)": -0.085}, "electrons_moved_up_1e12_per_cm2": {"r²SCAN+rVV10": [2.89]}, "shear_mode_of_rigid_layers_per_cm": {"r²SCAN+rVV10": 16.0, "rev-vdW-DF2": 17.7, "optB86b-vdW": 17.5, "LDA": 19.7}, "breathing_mode_of_rigid_layers_per_cm": {"r²SCAN+rVV10": 26.1, "rev-vdW-DF2": 26.4, "optB86b-vdW": 26.4, "LDA": 27.6}, "gap_eV": {"r²SCAN+rVV10": 0.674, "rev-vdW-DF2": 0.404, "optB86b-vdW": 0.428, "LDA": 0.417, "HSE06": 1.089}, "valence_and_conduction_edges_against_the_vacuum_above_eV": {"r²SCAN+rVV10": [-5.755, -5.082], "rev-vdW-DF2": [-5.731, -5.327], "optB86b-vdW": [-5.689, -5.261], "LDA": [-5.7, -5.283], "HSE06": [-5.971, -4.881]}, "their_places": {"r²SCAN+rVV10": ["0.21 of the way from Γ to K, with 91% and 9% on the layers from the bottom", "M, with 3% and 97% on the layers from the bottom"], "rev-vdW-DF2 with spin–orbit coupling": ["0.21 of the way from Γ to K, with 86% and 14% on the layers from the bottom", "M, with 5% and 95% on the layers from the bottom"], "HSE06": ["0.21 of the way from Γ to K, with 92% and 8% on the layers from the bottom", "M, with 2% and 98% on the layers from the bottom"]}}, "bridge": {"sites": "midway between the hollows", "energy_over_the_first_hollow_meV_per_cell": {"r²SCAN+rVV10": 15.32, "LDA": 15.03, "HSE06-D3(BJ)": 20.58}, "spacing_A": {"r²SCAN+rVV10": 3.277, "LDA": 3.046}, "potential's_step_mV": {"r²SCAN+rVV10": 231.6, "LDA": 154.8, "HSE06-D3(BJ)": 274.0}, "upward_force_left_on_the_upper_layer_eV_per_A_per_cell": {"HSE06-D3(BJ)": -0.082}}, "eclipsed": {"sites": "AbbA AcB", "energy_over_the_first_hollow_meV_per_cell": {"r²SCAN+rVV10": 74.01, "optB86b-vdW": 78.65, "LDA": 69.78, "HSE06-D3(BJ)": 112.58}, "spacing_A": {"r²SCAN+rVV10": 3.866, "rev-vdW-DF2": 3.758, "optB86b-vdW": 3.753, "LDA": 3.727}, "potential's_step_mV": {"r²SCAN+rVV10": 290.2, "rev-vdW-DF2": 277.8, "optB86b-vdW": 288.8, "LDA": 259.6, "HSE06-D3(BJ)": 318.7}, "upward_force_left_on_the_upper_layer_eV_per_A_per_cell": {"HSE06-D3(BJ)": -0.069}}}, "sliding_between_the_hollows": {"change_in_the_step_from_the_first_to_the_second_mV": {"r²SCAN+rVV10": -2.9, "rev-vdW-DF2": -21.5, "optB86b-vdW": -19.2, "LDA": -25.9, "HSE06-D3(BJ)": 1.6}, "half_the_change_in_polarisation_pC_per_m": {"r²SCAN+rVV10": 0.013, "rev-vdW-DF2": 0.095, "optB86b-vdW": 0.085, "LDA": 0.115, "HSE06-D3(BJ)": 0.007}, "methods_agree_on_that_change's_sign": "no", "methods_agree_on_the_lower_hollow": "yes", "barrier_from_the_lower_hollow_meV_per_cell": {"r²SCAN+rVV10": 17.4, "LDA": 25.35}, "barrier_from_the_lower_hollow_meV_per_A2": {"r²SCAN+rVV10": 1.433, "LDA": 2.137}, "barrier_from_the_higher_hollow_meV_per_cell": {"r²SCAN+rVV10": 15.33, "LDA": 15.19}, "largest_shear_stress_out_of_the_lower_hollow_MPa": {"r²SCAN+rVV10": 329.0, "optB86b-vdW": 416.0, "LDA": 492.0}}, "r²SCAN+rVV10_along_the_long_diagonal": {"shift_from_the_eclipsed_stacking_A": [0.0, 1.081, 2.162, 2.702, 3.242, 3.783, 4.323, 5.404], "energy_meV_per_cell": [74.01, 47.21, 0.0, 8.83, 15.32, 7.79, -2.07, 47.25], "spacing_A": [3.866, 3.57, 3.173, 3.233, 3.277, 3.204, 3.117, 3.566], "potential's_step_mV": [290.2, 264.9, 216.6, 225.7, 231.6, 223.2, 213.7, 264.5]}, "r²SCAN+rVV10_structure_in_the_second_hollow": {"cell_A": [[3.2423, -1.872, 0.0], [3.2423, 1.872, 0.0], [0.0, 0.0, 26.0]], "fractional_positions": {"Se": "0.0000 0.0000 0.2904; 0.0000 0.0000 0.4736; 0.0000 0.0000 0.7106", "Ga": "0.3333 0.3333 0.3353; 0.3333 0.3333 0.4288", "S": "0.6667 0.6667 0.5935", "Sn": "0.3333 0.3333 0.6491"}}, "run_times": ["r²SCAN+rVV10 relaxation in VASP, 10 runs (3 to 4 atoms): 117 to 407 s each on 8 vCPUs (AMD EPYC, Intel Xeon).", "r²SCAN+rVV10 relaxation in VASP, 10 runs (4 to 7 atoms): 359 to 1,414 s each on 16 vCPUs (AMD EPYC, Intel Xeon).", "r²SCAN+rVV10 single point and bands in VASP, 2 runs (7 atoms): 252 to 344 s each on 32 vCPUs (AMD EPYC, Intel Xeon).", "r²SCAN+rVV10 single points in VASP, 2 runs (7 atoms): 865 to 869 s each on 16 vCPUs (AMD EPYC, Intel Xeon).", "rev-vdW-DF2 relaxation in VASP, 13 runs (3 to 7 atoms): 62 to 493 s each on 8 vCPUs (AMD EPYC, Intel Xeon).", "rev-vdW-DF2 relaxation in VASP, 5 runs (7 atoms): 307 to 536 s each on 16 vCPUs (AMD EPYC, Intel Xeon).", "rev-vdW-DF2 single point and bands in VASP, 2 runs (7 atoms): 191 to 314 s each on 16 vCPUs (AMD EPYC).", "rev-vdW-DF2 single point and bands with spin–orbit coupling in VASP, 2 runs (7 atoms): 586 to 806 s each on 32 vCPUs (AMD EPYC, Intel Xeon).", "rev-vdW-DF2 single points in VASP, 2 runs (7 atoms): 592 to 633 s each on 8 vCPUs (AMD EPYC).", "optB86b-vdW relaxation in VASP, 13 runs (3 to 7 atoms): 57 to 369 s each on 8 vCPUs (AMD EPYC, Intel Xeon).", "optB86b-vdW relaxation in VASP, 5 runs (7 atoms): 308 to 830 s each on 16 vCPUs (AMD EPYC, Intel Xeon).", "optB86b-vdW single point and bands in VASP, 2 runs (7 atoms): 205 to 296 s each on 16 vCPUs (AMD EPYC).", "optB86b-vdW single points in VASP, 2 runs (7 atoms): 500 to 719 s each on 8 vCPUs (AMD EPYC).", "LDA relaxation in VASP, 13 runs (3 to 7 atoms): 21 to 256 s each on 8 vCPUs (AMD EPYC, Intel Xeon).", "LDA relaxation in VASP, 5 runs (7 atoms): 278 to 485 s each on 16 vCPUs (AMD EPYC, Intel Xeon).", "LDA single point and bands in VASP, 2 runs (7 atoms): 204 to 874 s each on 16 vCPUs (AMD EPYC, Intel Xeon).", "LDA single points in VASP, 2 runs (7 atoms): 371 to 478 s each on 8 vCPUs (AMD EPYC, Intel Xeon).", "HSE06-D3(BJ) single point in VASP, 4 runs (7 atoms): 1,371 to 3,621 s each on 32 vCPUs (AMD EPYC).", "r²SCAN+rVV10 single points with spin in VASP, 2 runs (7 atoms): 847 to 1,046 s each on 16 vCPUs (AMD EPYC, Intel Xeon).", "r²SCAN+rVV10 single points of the layers, together and alone, in VASP, 2 runs (7 atoms): 290 to 911 s each on 16 vCPUs (AMD EPYC).", "r²SCAN+rVV10 relaxation in VASP (7 atoms): 730 s on 32 vCPUs (Intel Xeon)."]}